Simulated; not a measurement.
{"series": "the Al vacancy in a stack of SiO₂ on the polar faces of Al₀.₂₅Ga₀.₇₅N, by its depth at interface 2, the N face, (000-1), of Al₀.₂₅Ga₀.₇₅N under SiO₂", "what_changes": "its depth, and with it the local bonds and strain, and the potential of any built-in field, which in a glass is an accident of this small cell", "about": "These values are gathered from the members' own records, and the series may have further members that aren't given here. A pair of members is compared in the methods that have both. The methods disagree on it if two put it in opposite orders, each by more than any stated margin, and it's otherwise too close to tell if one is within that margin. Signs are counted likewise. A percentage is null where the mean size is within the margin. Agreement between methods doesn't show that they're right.", "quantities": [{"quantity": "the level +4/+3, in eV over the valence edge of Al₀.₂₅Ga₀.₇₅N", "methods_and_checks": ["Plane-wave PAW DFT, with waves that fade out about a cutoff of 510 eV and end at 561, the one k-point (¼, ¼, ¼) and 0.01 eV of Gaussian smearing. The meta-GGA r²SCAN and the screened hybrid HSE06 each relaxed all the atoms, at a fixed lattice. Each cell is a periodic stack of 200 to 350 atoms or so, and a charge's images are corrected for in a model of layered dielectrics. Each charge has the lowest form that a search found near that site with the charge kept at the defect. Where a level lies outside the stack's gap, one of its charges is only metastable, and may lie several eV over a form that gives its carrier to the bands. A layer's band edges are calculated apart, in the same functional on a k-mesh, and lined up by the potential at its inner atoms. They are the bulk material's, and lack a thin layer's confinement, though a monolayer's are those of the lone sheet. A crystal's have r²SCAN's shift from spin–orbit coupling, which nothing else has, and a glass's lie in the tails of its bands. Against 10 measured levels of dangling bonds at Si and SiC under SiO₂, HSE06 was 0.58 eV off on average (28% of the gap). That failed our check, as it did no better between like cases than predicting no change. On Si its +1/0 levels were on average 0.31 eV too low (28%), and its 0/−1 levels 0.13 eV too high (12%). On SiC those of a C adatom over a second-layer C, which may not be the measured centre, were 2.01 eV too high (62%). On the hollow site, which was tried afterwards, its +1/0 level was 0.43 eV too low (13%), and its 0/−1 level 0.92 eV too high (28%). Against 46 measured levels of main-group defects in bulk crystals, placed in the middle of such stacks' channels, HSE06 gave a value for 43, and was 0.13 eV off on average (7% of the gap). That missed our marks, but beat predicting no change between like cases. Against 24 measured levels of transition metals placed likewise, HSE06 was 0.18 eV off on average (13% of the gap). That passed our check. Against 9 measured levels in insulators, which are less surely assigned, HSE06 gave a value for 7, and was 0.54 eV off on average (8% of the insulator's calculated gap), mostly too low. That missed our marks, but beat predicting no change between like cases. Against 36 measured valence offsets at insulators, HSE06 was 0.73 eV off on average (36% of their size), mostly too low. That missed our marks, but beat predicting no change between like cases. HSE06's isotropic hyperfine couplings were a median of 22% from 9 measured ones. That missed our marks, but beat predicting no change between like cases."], "members": [{"member": "1.4 Å into the Al₀.₂₅Ga₀.₇₅N from interface 2, the N face, (000-1), of Al₀.₂₅Ga₀.₇₅N under SiO₂ (at Al23, which was bonded to four N)", "note": "In HSE06's charge +4, +3, +1 and 0 a neighbouring N has moved into the vacant site and left its own, which makes another defect. So a level between such a charge and another joins two different defects. In HSE06 these atoms have left their sites in the clean stack, by up to 3.0 Å: in charge +4, +3 and 0, O162; in charge +2, N8 and O171; in charge +1, N5 and O162. The energies and levels of such a charge include that rearrangement. A cell of twice the area moves HSE06's energy of charge +2 by -0.42 eV, so the values aren't converged to better than that.", "HSE06": -0.29, "HISS": 0.03, "TASK": -0.47}, {"member": "3.9 Å into the Al₀.₂₅Ga₀.₇₅N from interface 2, the N face, (000-1), of Al₀.₂₅Ga₀.₇₅N under SiO₂ (at Al56, which was bonded to four N)", "note": "In HSE06's charge +4, +3 and +2 a neighbouring N has moved into the vacant site and left its own, which makes another defect. So a level between such a charge and another joins two different defects. In charge +4 the atoms ended in different forms in HSE06 and r²SCAN, so part of their difference is one of structure. A cell of twice the area moves HSE06's energy of charge +4 by -0.22 eV, so the values aren't converged to better than that.", "HSE06": -0.27, "HISS": 0.17, "TASK": -0.8, "r²SCAN": -1.0}, {"member": "5.9 Å into the Al₀.₂₅Ga₀.₇₅N from interface 1, the metal face, (0001), of Al₀.₂₅Ga₀.₇₅N under SiO₂ (at Al81, which was bonded to four N)", "note": "In HSE06's charge +4, +3 and +2 a neighbouring N has moved into the vacant site and left its own, which makes another defect. So a level between such a charge and another joins two different defects. In HSE06 these atoms have left their sites in the clean stack, by up to 3.0 Å: in charge +4, N63. The energies and levels of such a charge include that rearrangement. A cell of twice the area moves HSE06's energy of charge +4 by -0.22 eV, so the values aren't converged to better than that.", "HSE06": -0.1, "HISS": 0.33, "TASK": -0.65, "r²SCAN": -0.62}], "agreement": {"margin": 0.05, "HISS against HSE06": {"on_each_member's_sign": {"agree": 0, "disagree": 2, "too_close_to_tell": 1}, "on_each_pair's_order": {"agree": 2, "disagree": 0, "too_close_to_tell": 1}, "mean_difference": 0.397, "mean_absolute_difference_as_percent_of_the_mean_size": 180.3, "mean_absolute_difference_in_changes_between_members_as_percent_of_their_mean_size": 63.2}, "TASK against HSE06": {"on_each_member's_sign": {"agree": 3, "disagree": 0}, "on_each_pair's_order": {"agree": 1, "disagree": 1, "too_close_to_tell": 1}, "mean_difference": -0.42, "mean_absolute_difference_as_percent_of_the_mean_size": 190.9, "mean_absolute_difference_in_changes_between_members_as_percent_of_their_mean_size": 194.7}, "r²SCAN against HSE06": {"on_each_member's_sign": {"agree": 2, "disagree": 0}, "on_each_pair's_order": {"agree": 1, "disagree": 0}, "mean_difference": -0.625, "mean_absolute_difference_as_percent_of_the_mean_size": 337.8, "mean_absolute_difference_in_changes_between_members_as_percent_of_their_mean_size": 123.5}}}, {"quantity": "the level +3/+2, in eV over the valence edge of Al₀.₂₅Ga₀.₇₅N", "methods_and_checks": ["Plane-wave PAW DFT, with waves that fade out about a cutoff of 510 eV and end at 561, the one k-point (¼, ¼, ¼) and 0.01 eV of Gaussian smearing. The meta-GGA r²SCAN and the screened hybrid HSE06 each relaxed all the atoms, at a fixed lattice. Each cell is a periodic stack of 200 to 350 atoms or so, and a charge's images are corrected for in a model of layered dielectrics. Each charge has the lowest form that a search found near that site with the charge kept at the defect. Where a level lies outside the stack's gap, one of its charges is only metastable, and may lie several eV over a form that gives its carrier to the bands. A layer's band edges are calculated apart, in the same functional on a k-mesh, and lined up by the potential at its inner atoms. They are the bulk material's, and lack a thin layer's confinement, though a monolayer's are those of the lone sheet. A crystal's have r²SCAN's shift from spin–orbit coupling, which nothing else has, and a glass's lie in the tails of its bands. Against 10 measured levels of dangling bonds at Si and SiC under SiO₂, HSE06 was 0.58 eV off on average (28% of the gap). That failed our check, as it did no better between like cases than predicting no change. On Si its +1/0 levels were on average 0.31 eV too low (28%), and its 0/−1 levels 0.13 eV too high (12%). On SiC those of a C adatom over a second-layer C, which may not be the measured centre, were 2.01 eV too high (62%). On the hollow site, which was tried afterwards, its +1/0 level was 0.43 eV too low (13%), and its 0/−1 level 0.92 eV too high (28%). Against 46 measured levels of main-group defects in bulk crystals, placed in the middle of such stacks' channels, HSE06 gave a value for 43, and was 0.13 eV off on average (7% of the gap). That missed our marks, but beat predicting no change between like cases. Against 24 measured levels of transition metals placed likewise, HSE06 was 0.18 eV off on average (13% of the gap). That passed our check. Against 9 measured levels in insulators, which are less surely assigned, HSE06 gave a value for 7, and was 0.54 eV off on average (8% of the insulator's calculated gap), mostly too low. That missed our marks, but beat predicting no change between like cases. Against 36 measured valence offsets at insulators, HSE06 was 0.73 eV off on average (36% of their size), mostly too low. That missed our marks, but beat predicting no change between like cases. HSE06's isotropic hyperfine couplings were a median of 22% from 9 measured ones. That missed our marks, but beat predicting no change between like cases."], "members": [{"member": "1.4 Å into the Al₀.₂₅Ga₀.₇₅N from interface 2, the N face, (000-1), of Al₀.₂₅Ga₀.₇₅N under SiO₂ (at Al23, which was bonded to four N)", "note": "In HSE06's charge +4, +3, +1 and 0 a neighbouring N has moved into the vacant site and left its own, which makes another defect. So a level between such a charge and another joins two different defects. In HSE06 these atoms have left their sites in the clean stack, by up to 3.0 Å: in charge +4, +3 and 0, O162; in charge +2, N8 and O171; in charge +1, N5 and O162. The energies and levels of such a charge include that rearrangement. A cell of twice the area moves HSE06's energy of charge +2 by -0.42 eV, so the values aren't converged to better than that.", "HSE06": 1.15, "HISS": 1.39, "TASK": -0.03, "r²SCAN": 0.4}, {"member": "3.9 Å into the Al₀.₂₅Ga₀.₇₅N from interface 2, the N face, (000-1), of Al₀.₂₅Ga₀.₇₅N under SiO₂ (at Al56, which was bonded to four N)", "note": "In HSE06 these two charges are never the lowest together. In HSE06's charge +4, +3 and +2 a neighbouring N has moved into the vacant site and left its own, which makes another defect. So a level between such a charge and another joins two different defects. In charge +4 the atoms ended in different forms in HSE06 and r²SCAN, so part of their difference is one of structure. A cell of twice the area moves HSE06's energy of charge +4 by -0.22 eV, so the values aren't converged to better than that.", "HSE06": 0.96, "HISS": 1.27, "TASK": 0.5, "r²SCAN": 0.36}, {"member": "5.9 Å into the Al₀.₂₅Ga₀.₇₅N from interface 1, the metal face, (0001), of Al₀.₂₅Ga₀.₇₅N under SiO₂ (at Al81, which was bonded to four N)", "note": "In HSE06 these two charges are never the lowest together. In HSE06's charge +4, +3 and +2 a neighbouring N has moved into the vacant site and left its own, which makes another defect. So a level between such a charge and another joins two different defects. In HSE06 these atoms have left their sites in the clean stack, by up to 3.0 Å: in charge +4, N63. The energies and levels of such a charge include that rearrangement. A cell of twice the area moves HSE06's energy of charge +4 by -0.22 eV, so the values aren't converged to better than that.", "HSE06": 0.85, "HISS": 1.17, "TASK": 0.33, "r²SCAN": 0.28}], "agreement": {"margin": 0.05, "HISS against HSE06": {"on_each_member's_sign": {"agree": 3, "disagree": 0}, "on_each_pair's_order": {"agree": 3, "disagree": 0}, "mean_difference": 0.29, "mean_absolute_difference_as_percent_of_the_mean_size": 29.4, "mean_absolute_difference_in_changes_between_members_as_percent_of_their_mean_size": 26.7}, "TASK against HSE06": {"on_each_member's_sign": {"agree": 2, "disagree": 0, "too_close_to_tell": 1}, "on_each_pair's_order": {"agree": 1, "disagree": 2}, "mean_difference": -0.72, "mean_absolute_difference_as_percent_of_the_mean_size": 73.0, "mean_absolute_difference_in_changes_between_members_as_percent_of_their_mean_size": 240.0}, "r²SCAN against HSE06": {"on_each_member's_sign": {"agree": 3, "disagree": 0}, "on_each_pair's_order": {"agree": 2, "disagree": 0, "too_close_to_tell": 1}, "mean_difference": -0.64, "mean_absolute_difference_as_percent_of_the_mean_size": 64.9, "mean_absolute_difference_in_changes_between_members_as_percent_of_their_mean_size": 60.0}}}, {"quantity": "the level +2/+1, in eV over the valence edge of Al₀.₂₅Ga₀.₇₅N", "methods_and_checks": ["Plane-wave PAW DFT, with waves that fade out about a cutoff of 510 eV and end at 561, the one k-point (¼, ¼, ¼) and 0.01 eV of Gaussian smearing. The meta-GGA r²SCAN and the screened hybrid HSE06 each relaxed all the atoms, at a fixed lattice. Each cell is a periodic stack of 200 to 350 atoms or so, and a charge's images are corrected for in a model of layered dielectrics. Each charge has the lowest form that a search found near that site with the charge kept at the defect. Where a level lies outside the stack's gap, one of its charges is only metastable, and may lie several eV over a form that gives its carrier to the bands. A layer's band edges are calculated apart, in the same functional on a k-mesh, and lined up by the potential at its inner atoms. They are the bulk material's, and lack a thin layer's confinement, though a monolayer's are those of the lone sheet. A crystal's have r²SCAN's shift from spin–orbit coupling, which nothing else has, and a glass's lie in the tails of its bands. Against 10 measured levels of dangling bonds at Si and SiC under SiO₂, HSE06 was 0.58 eV off on average (28% of the gap). That failed our check, as it did no better between like cases than predicting no change. On Si its +1/0 levels were on average 0.31 eV too low (28%), and its 0/−1 levels 0.13 eV too high (12%). On SiC those of a C adatom over a second-layer C, which may not be the measured centre, were 2.01 eV too high (62%). On the hollow site, which was tried afterwards, its +1/0 level was 0.43 eV too low (13%), and its 0/−1 level 0.92 eV too high (28%). Against 46 measured levels of main-group defects in bulk crystals, placed in the middle of such stacks' channels, HSE06 gave a value for 43, and was 0.13 eV off on average (7% of the gap). That missed our marks, but beat predicting no change between like cases. Against 24 measured levels of transition metals placed likewise, HSE06 was 0.18 eV off on average (13% of the gap). That passed our check. Against 9 measured levels in insulators, which are less surely assigned, HSE06 gave a value for 7, and was 0.54 eV off on average (8% of the insulator's calculated gap), mostly too low. That missed our marks, but beat predicting no change between like cases. Against 36 measured valence offsets at insulators, HSE06 was 0.73 eV off on average (36% of their size), mostly too low. That missed our marks, but beat predicting no change between like cases. HSE06's isotropic hyperfine couplings were a median of 22% from 9 measured ones. That missed our marks, but beat predicting no change between like cases."], "members": [{"member": "1.4 Å into the Al₀.₂₅Ga₀.₇₅N from interface 2, the N face, (000-1), of Al₀.₂₅Ga₀.₇₅N under SiO₂ (at Al23, which was bonded to four N)", "note": "In HSE06's charge +4, +3, +1 and 0 a neighbouring N has moved into the vacant site and left its own, which makes another defect. So a level between such a charge and another joins two different defects. In HSE06 these atoms have left their sites in the clean stack, by up to 3.0 Å: in charge +4, +3 and 0, O162; in charge +2, N8 and O171; in charge +1, N5 and O162. The energies and levels of such a charge include that rearrangement. A cell of twice the area moves HSE06's energy of charge +2 by -0.42 eV, so the values aren't converged to better than that.", "HSE06": 1.25, "HISS": 1.59, "TASK": 1.02, "r²SCAN": 0.54}, {"member": "3.9 Å into the Al₀.₂₅Ga₀.₇₅N from interface 2, the N face, (000-1), of Al₀.₂₅Ga₀.₇₅N under SiO₂ (at Al56, which was bonded to four N)", "note": "In HSE06 these two charges are never the lowest together. In HSE06's charge +4, +3 and +2 a neighbouring N has moved into the vacant site and left its own, which makes another defect. So a level between such a charge and another joins two different defects. In charge +4 the atoms ended in different forms in HSE06 and r²SCAN, so part of their difference is one of structure. A cell of twice the area moves HSE06's energy of charge +4 by -0.22 eV, so the values aren't converged to better than that.", "HSE06": 0.97, "HISS": 0.76, "TASK": -0.09, "r²SCAN": -0.04}, {"member": "5.9 Å into the Al₀.₂₅Ga₀.₇₅N from interface 1, the metal face, (0001), of Al₀.₂₅Ga₀.₇₅N under SiO₂ (at Al81, which was bonded to four N)", "note": "In HSE06 these two charges are never the lowest together. In HSE06's charge +4, +3 and +2 a neighbouring N has moved into the vacant site and left its own, which makes another defect. So a level between such a charge and another joins two different defects. In HSE06 these atoms have left their sites in the clean stack, by up to 3.0 Å: in charge +4, N63. The energies and levels of such a charge include that rearrangement. A cell of twice the area moves HSE06's energy of charge +4 by -0.22 eV, so the values aren't converged to better than that.", "HSE06": 1.08, "HISS": 0.99, "TASK": -0.1, "r²SCAN": 0.01}], "agreement": {"margin": 0.05, "HISS against HSE06": {"on_each_member's_sign": {"agree": 3, "disagree": 0}, "on_each_pair's_order": {"agree": 3, "disagree": 0}, "mean_difference": 0.0133, "mean_absolute_difference_as_percent_of_the_mean_size": 19.4, "mean_absolute_difference_in_changes_between_members_as_percent_of_their_mean_size": 196.4}, "TASK against HSE06": {"on_each_member's_sign": {"agree": 1, "disagree": 2}, "on_each_pair's_order": {"agree": 2, "disagree": 0, "too_close_to_tell": 1}, "mean_difference": -0.823, "mean_absolute_difference_as_percent_of_the_mean_size": 74.8, "mean_absolute_difference_in_changes_between_members_as_percent_of_their_mean_size": 339.3}, "r²SCAN against HSE06": {"on_each_member's_sign": {"agree": 1, "disagree": 0, "too_close_to_tell": 2}, "on_each_pair's_order": {"agree": 2, "disagree": 0, "too_close_to_tell": 1}, "mean_difference": -0.93, "mean_absolute_difference_as_percent_of_the_mean_size": 84.5, "mean_absolute_difference_in_changes_between_members_as_percent_of_their_mean_size": 128.6}}}, {"quantity": "the level +1/0, in eV over the valence edge of Al₀.₂₅Ga₀.₇₅N", "methods_and_checks": ["Plane-wave PAW DFT, with waves that fade out about a cutoff of 510 eV and end at 561, the one k-point (¼, ¼, ¼) and 0.01 eV of Gaussian smearing. The meta-GGA r²SCAN and the screened hybrid HSE06 each relaxed all the atoms, at a fixed lattice. Each cell is a periodic stack of 200 to 350 atoms or so, and a charge's images are corrected for in a model of layered dielectrics. Each charge has the lowest form that a search found near that site with the charge kept at the defect. Where a level lies outside the stack's gap, one of its charges is only metastable, and may lie several eV over a form that gives its carrier to the bands. A layer's band edges are calculated apart, in the same functional on a k-mesh, and lined up by the potential at its inner atoms. They are the bulk material's, and lack a thin layer's confinement, though a monolayer's are those of the lone sheet. A crystal's have r²SCAN's shift from spin–orbit coupling, which nothing else has, and a glass's lie in the tails of its bands. Against 10 measured levels of dangling bonds at Si and SiC under SiO₂, HSE06 was 0.58 eV off on average (28% of the gap). That failed our check, as it did no better between like cases than predicting no change. On Si its +1/0 levels were on average 0.31 eV too low (28%), and its 0/−1 levels 0.13 eV too high (12%). On SiC those of a C adatom over a second-layer C, which may not be the measured centre, were 2.01 eV too high (62%). On the hollow site, which was tried afterwards, its +1/0 level was 0.43 eV too low (13%), and its 0/−1 level 0.92 eV too high (28%). Against 46 measured levels of main-group defects in bulk crystals, placed in the middle of such stacks' channels, HSE06 gave a value for 43, and was 0.13 eV off on average (7% of the gap). That missed our marks, but beat predicting no change between like cases. Against 24 measured levels of transition metals placed likewise, HSE06 was 0.18 eV off on average (13% of the gap). That passed our check. Against 9 measured levels in insulators, which are less surely assigned, HSE06 gave a value for 7, and was 0.54 eV off on average (8% of the insulator's calculated gap), mostly too low. That missed our marks, but beat predicting no change between like cases. Against 36 measured valence offsets at insulators, HSE06 was 0.73 eV off on average (36% of their size), mostly too low. That missed our marks, but beat predicting no change between like cases. HSE06's isotropic hyperfine couplings were a median of 22% from 9 measured ones. That missed our marks, but beat predicting no change between like cases."], "members": [{"member": "1.4 Å into the Al₀.₂₅Ga₀.₇₅N from interface 2, the N face, (000-1), of Al₀.₂₅Ga₀.₇₅N under SiO₂ (at Al23, which was bonded to four N)", "note": "In HSE06's charge +4, +3, +1 and 0 a neighbouring N has moved into the vacant site and left its own, which makes another defect. So a level between such a charge and another joins two different defects. In HSE06 these atoms have left their sites in the clean stack, by up to 3.0 Å: in charge +4, +3 and 0, O162; in charge +2, N8 and O171; in charge +1, N5 and O162. The energies and levels of such a charge include that rearrangement. A cell of twice the area moves HSE06's energy of charge +2 by -0.42 eV, so the values aren't converged to better than that.", "HSE06": 1.87, "HISS": 2.13, "TASK": 1.71, "r²SCAN": 1.46}, {"member": "3.9 Å into the Al₀.₂₅Ga₀.₇₅N from interface 2, the N face, (000-1), of Al₀.₂₅Ga₀.₇₅N under SiO₂ (at Al56, which was bonded to four N)", "note": "In HSE06 these two charges are never the lowest together. In HSE06's charge +4, +3 and +2 a neighbouring N has moved into the vacant site and left its own, which makes another defect. So a level between such a charge and another joins two different defects. In charge +4 the atoms ended in different forms in HSE06 and r²SCAN, so part of their difference is one of structure. A cell of twice the area moves HSE06's energy of charge +4 by -0.22 eV, so the values aren't converged to better than that.", "HSE06": 0.71, "HISS": 1.22, "TASK": 0.09, "r²SCAN": 0.1}, {"member": "5.9 Å into the Al₀.₂₅Ga₀.₇₅N from interface 1, the metal face, (0001), of Al₀.₂₅Ga₀.₇₅N under SiO₂ (at Al81, which was bonded to four N)", "note": "In HSE06 these two charges are never the lowest together. In HSE06's charge +4, +3 and +2 a neighbouring N has moved into the vacant site and left its own, which makes another defect. So a level between such a charge and another joins two different defects. In HSE06 these atoms have left their sites in the clean stack, by up to 3.0 Å: in charge +4, N63. The energies and levels of such a charge include that rearrangement. A cell of twice the area moves HSE06's energy of charge +4 by -0.22 eV, so the values aren't converged to better than that.", "HSE06": 0.51, "HISS": 0.89, "TASK": 0.02, "r²SCAN": 0.05}], "agreement": {"margin": 0.05, "HISS against HSE06": {"on_each_member's_sign": {"agree": 3, "disagree": 0}, "on_each_pair's_order": {"agree": 3, "disagree": 0}, "mean_difference": 0.383, "mean_absolute_difference_as_percent_of_the_mean_size": 37.2, "mean_absolute_difference_in_changes_between_members_as_percent_of_their_mean_size": 18.4}, "TASK against HSE06": {"on_each_member's_sign": {"agree": 2, "disagree": 0, "too_close_to_tell": 1}, "on_each_pair's_order": {"agree": 3, "disagree": 0}, "mean_difference": -0.423, "mean_absolute_difference_as_percent_of_the_mean_size": 41.1, "mean_absolute_difference_in_changes_between_members_as_percent_of_their_mean_size": 33.8}, "r²SCAN against HSE06": {"on_each_member's_sign": {"agree": 2, "disagree": 0, "too_close_to_tell": 1}, "on_each_pair's_order": {"agree": 2, "disagree": 0, "too_close_to_tell": 1}, "mean_difference": -0.493, "mean_absolute_difference_as_percent_of_the_mean_size": 47.9, "mean_absolute_difference_in_changes_between_members_as_percent_of_their_mean_size": 14.7}}}, {"quantity": "the level 0/−1, in eV over the valence edge of Al₀.₂₅Ga₀.₇₅N", "methods_and_checks": ["Plane-wave PAW DFT, with waves that fade out about a cutoff of 510 eV and end at 561, the one k-point (¼, ¼, ¼) and 0.01 eV of Gaussian smearing. The meta-GGA r²SCAN and the screened hybrid HSE06 each relaxed all the atoms, at a fixed lattice. Each cell is a periodic stack of 200 to 350 atoms or so, and a charge's images are corrected for in a model of layered dielectrics. Each charge has the lowest form that a search found near that site with the charge kept at the defect. Where a level lies outside the stack's gap, one of its charges is only metastable, and may lie several eV over a form that gives its carrier to the bands. A layer's band edges are calculated apart, in the same functional on a k-mesh, and lined up by the potential at its inner atoms. They are the bulk material's, and lack a thin layer's confinement, though a monolayer's are those of the lone sheet. A crystal's have r²SCAN's shift from spin–orbit coupling, which nothing else has, and a glass's lie in the tails of its bands. Against 10 measured levels of dangling bonds at Si and SiC under SiO₂, HSE06 was 0.58 eV off on average (28% of the gap). That failed our check, as it did no better between like cases than predicting no change. On Si its +1/0 levels were on average 0.31 eV too low (28%), and its 0/−1 levels 0.13 eV too high (12%). On SiC those of a C adatom over a second-layer C, which may not be the measured centre, were 2.01 eV too high (62%). On the hollow site, which was tried afterwards, its +1/0 level was 0.43 eV too low (13%), and its 0/−1 level 0.92 eV too high (28%). Against 46 measured levels of main-group defects in bulk crystals, placed in the middle of such stacks' channels, HSE06 gave a value for 43, and was 0.13 eV off on average (7% of the gap). That missed our marks, but beat predicting no change between like cases. Against 24 measured levels of transition metals placed likewise, HSE06 was 0.18 eV off on average (13% of the gap). That passed our check. Against 9 measured levels in insulators, which are less surely assigned, HSE06 gave a value for 7, and was 0.54 eV off on average (8% of the insulator's calculated gap), mostly too low. That missed our marks, but beat predicting no change between like cases. Against 36 measured valence offsets at insulators, HSE06 was 0.73 eV off on average (36% of their size), mostly too low. That missed our marks, but beat predicting no change between like cases. HSE06's isotropic hyperfine couplings were a median of 22% from 9 measured ones. That missed our marks, but beat predicting no change between like cases."], "members": [{"member": "1.4 Å into the Al₀.₂₅Ga₀.₇₅N from interface 2, the N face, (000-1), of Al₀.₂₅Ga₀.₇₅N under SiO₂ (at Al23, which was bonded to four N)", "note": "In HSE06's charge +4, +3, +1 and 0 a neighbouring N has moved into the vacant site and left its own, which makes another defect. So a level between such a charge and another joins two different defects. In HSE06 these atoms have left their sites in the clean stack, by up to 3.0 Å: in charge +4, +3 and 0, O162; in charge +2, N8 and O171; in charge +1, N5 and O162. The energies and levels of such a charge include that rearrangement. A cell of twice the area moves HSE06's energy of charge +2 by -0.42 eV, so the values aren't converged to better than that.", "HSE06": 1.89, "HISS": 2.17, "TASK": 0.57, "r²SCAN": 0.98}, {"member": "3.9 Å into the Al₀.₂₅Ga₀.₇₅N from interface 2, the N face, (000-1), of Al₀.₂₅Ga₀.₇₅N under SiO₂ (at Al56, which was bonded to four N)", "note": "In HSE06 these two charges are never the lowest together. In HSE06's charge +4, +3 and +2 a neighbouring N has moved into the vacant site and left its own, which makes another defect. So a level between such a charge and another joins two different defects. In charge +4 the atoms ended in different forms in HSE06 and r²SCAN, so part of their difference is one of structure. A cell of twice the area moves HSE06's energy of charge +4 by -0.22 eV, so the values aren't converged to better than that.", "HSE06": 1.82, "HISS": 2.23, "TASK": 1.3, "r²SCAN": 1.37}, {"member": "5.9 Å into the Al₀.₂₅Ga₀.₇₅N from interface 1, the metal face, (0001), of Al₀.₂₅Ga₀.₇₅N under SiO₂ (at Al81, which was bonded to four N)", "note": "In HSE06's charge +4, +3 and +2 a neighbouring N has moved into the vacant site and left its own, which makes another defect. So a level between such a charge and another joins two different defects. In HSE06 these atoms have left their sites in the clean stack, by up to 3.0 Å: in charge +4, N63. The energies and levels of such a charge include that rearrangement. A cell of twice the area moves HSE06's energy of charge +4 by -0.22 eV, so the values aren't converged to better than that.", "HSE06": 1.2, "HISS": 1.61, "TASK": 0.7, "r²SCAN": 0.71}], "agreement": {"margin": 0.05, "HISS against HSE06": {"on_each_member's_sign": {"agree": 3, "disagree": 0}, "on_each_pair's_order": {"agree": 2, "disagree": 1}, "mean_difference": 0.367, "mean_absolute_difference_as_percent_of_the_mean_size": 22.4, "mean_absolute_difference_in_changes_between_members_as_percent_of_their_mean_size": 18.8}, "TASK against HSE06": {"on_each_member's_sign": {"agree": 3, "disagree": 0}, "on_each_pair's_order": {"agree": 1, "disagree": 2}, "mean_difference": -0.78, "mean_absolute_difference_as_percent_of_the_mean_size": 47.7, "mean_absolute_difference_in_changes_between_members_as_percent_of_their_mean_size": 118.8}, "r²SCAN against HSE06": {"on_each_member's_sign": {"agree": 3, "disagree": 0}, "on_each_pair's_order": {"agree": 2, "disagree": 1}, "mean_difference": -0.617, "mean_absolute_difference_as_percent_of_the_mean_size": 37.7, "mean_absolute_difference_in_changes_between_members_as_percent_of_their_mean_size": 66.7}}}, {"quantity": "the level −1/−2, in eV over the valence edge of Al₀.₂₅Ga₀.₇₅N", "methods_and_checks": ["Plane-wave PAW DFT, with waves that fade out about a cutoff of 510 eV and end at 561, the one k-point (¼, ¼, ¼) and 0.01 eV of Gaussian smearing. The meta-GGA r²SCAN and the screened hybrid HSE06 each relaxed all the atoms, at a fixed lattice. Each cell is a periodic stack of 200 to 350 atoms or so, and a charge's images are corrected for in a model of layered dielectrics. Each charge has the lowest form that a search found near that site with the charge kept at the defect. Where a level lies outside the stack's gap, one of its charges is only metastable, and may lie several eV over a form that gives its carrier to the bands. A layer's band edges are calculated apart, in the same functional on a k-mesh, and lined up by the potential at its inner atoms. They are the bulk material's, and lack a thin layer's confinement, though a monolayer's are those of the lone sheet. A crystal's have r²SCAN's shift from spin–orbit coupling, which nothing else has, and a glass's lie in the tails of its bands. Against 10 measured levels of dangling bonds at Si and SiC under SiO₂, HSE06 was 0.58 eV off on average (28% of the gap). That failed our check, as it did no better between like cases than predicting no change. On Si its +1/0 levels were on average 0.31 eV too low (28%), and its 0/−1 levels 0.13 eV too high (12%). On SiC those of a C adatom over a second-layer C, which may not be the measured centre, were 2.01 eV too high (62%). On the hollow site, which was tried afterwards, its +1/0 level was 0.43 eV too low (13%), and its 0/−1 level 0.92 eV too high (28%). Against 46 measured levels of main-group defects in bulk crystals, placed in the middle of such stacks' channels, HSE06 gave a value for 43, and was 0.13 eV off on average (7% of the gap). That missed our marks, but beat predicting no change between like cases. Against 24 measured levels of transition metals placed likewise, HSE06 was 0.18 eV off on average (13% of the gap). That passed our check. Against 9 measured levels in insulators, which are less surely assigned, HSE06 gave a value for 7, and was 0.54 eV off on average (8% of the insulator's calculated gap), mostly too low. That missed our marks, but beat predicting no change between like cases. Against 36 measured valence offsets at insulators, HSE06 was 0.73 eV off on average (36% of their size), mostly too low. That missed our marks, but beat predicting no change between like cases. HSE06's isotropic hyperfine couplings were a median of 22% from 9 measured ones. That missed our marks, but beat predicting no change between like cases."], "members": [{"member": "1.4 Å into the Al₀.₂₅Ga₀.₇₅N from interface 2, the N face, (000-1), of Al₀.₂₅Ga₀.₇₅N under SiO₂ (at Al23, which was bonded to four N)", "note": "In HSE06's charge +4, +3, +1 and 0 a neighbouring N has moved into the vacant site and left its own, which makes another defect. So a level between such a charge and another joins two different defects. In HSE06 these atoms have left their sites in the clean stack, by up to 3.0 Å: in charge +4, +3 and 0, O162; in charge +2, N8 and O171; in charge +1, N5 and O162. The energies and levels of such a charge include that rearrangement. A cell of twice the area moves HSE06's energy of charge +2 by -0.42 eV, so the values aren't converged to better than that.", "HSE06": 2.11, "HISS": 2.49, "TASK": 1.69, "r²SCAN": 1.62}, {"member": "3.9 Å into the Al₀.₂₅Ga₀.₇₅N from interface 2, the N face, (000-1), of Al₀.₂₅Ga₀.₇₅N under SiO₂ (at Al56, which was bonded to four N)", "note": "In HSE06 these two charges are never the lowest together. In HSE06's charge +4, +3 and +2 a neighbouring N has moved into the vacant site and left its own, which makes another defect. So a level between such a charge and another joins two different defects. In charge +4 the atoms ended in different forms in HSE06 and r²SCAN, so part of their difference is one of structure. A cell of twice the area moves HSE06's energy of charge +4 by -0.22 eV, so the values aren't converged to better than that.", "HSE06": 1.82, "HISS": 2.27, "TASK": 1.27, "r²SCAN": 1.28}, {"member": "5.9 Å into the Al₀.₂₅Ga₀.₇₅N from interface 1, the metal face, (0001), of Al₀.₂₅Ga₀.₇₅N under SiO₂ (at Al81, which was bonded to four N)", "note": "In HSE06's charge +4, +3 and +2 a neighbouring N has moved into the vacant site and left its own, which makes another defect. So a level between such a charge and another joins two different defects. In HSE06 these atoms have left their sites in the clean stack, by up to 3.0 Å: in charge +4, N63. The energies and levels of such a charge include that rearrangement. A cell of twice the area moves HSE06's energy of charge +4 by -0.22 eV, so the values aren't converged to better than that.", "HSE06": 1.82, "HISS": 2.27, "TASK": 1.28, "r²SCAN": 1.33}], "agreement": {"margin": 0.05, "HISS against HSE06": {"on_each_member's_sign": {"agree": 3, "disagree": 0}, "on_each_pair's_order": {"agree": 2, "disagree": 0, "too_close_to_tell": 1}, "mean_difference": 0.427, "mean_absolute_difference_as_percent_of_the_mean_size": 22.3, "mean_absolute_difference_in_changes_between_members_as_percent_of_their_mean_size": 24.1}, "TASK against HSE06": {"on_each_member's_sign": {"agree": 3, "disagree": 0}, "on_each_pair's_order": {"agree": 2, "disagree": 0, "too_close_to_tell": 1}, "mean_difference": -0.503, "mean_absolute_difference_as_percent_of_the_mean_size": 26.3, "mean_absolute_difference_in_changes_between_members_as_percent_of_their_mean_size": 44.8}, "r²SCAN against HSE06": {"on_each_member's_sign": {"agree": 3, "disagree": 0}, "on_each_pair's_order": {"agree": 2, "disagree": 0, "too_close_to_tell": 1}, "mean_difference": -0.507, "mean_absolute_difference_as_percent_of_the_mean_size": 26.4, "mean_absolute_difference_in_changes_between_members_as_percent_of_their_mean_size": 17.2}}}, {"quantity": "the level −2/−3, in eV over the valence edge of Al₀.₂₅Ga₀.₇₅N", "methods_and_checks": ["Plane-wave PAW DFT, with waves that fade out about a cutoff of 510 eV and end at 561, the one k-point (¼, ¼, ¼) and 0.01 eV of Gaussian smearing. The meta-GGA r²SCAN and the screened hybrid HSE06 each relaxed all the atoms, at a fixed lattice. Each cell is a periodic stack of 200 to 350 atoms or so, and a charge's images are corrected for in a model of layered dielectrics. Each charge has the lowest form that a search found near that site with the charge kept at the defect. Where a level lies outside the stack's gap, one of its charges is only metastable, and may lie several eV over a form that gives its carrier to the bands. A layer's band edges are calculated apart, in the same functional on a k-mesh, and lined up by the potential at its inner atoms. They are the bulk material's, and lack a thin layer's confinement, though a monolayer's are those of the lone sheet. A crystal's have r²SCAN's shift from spin–orbit coupling, which nothing else has, and a glass's lie in the tails of its bands. Against 10 measured levels of dangling bonds at Si and SiC under SiO₂, HSE06 was 0.58 eV off on average (28% of the gap). That failed our check, as it did no better between like cases than predicting no change. On Si its +1/0 levels were on average 0.31 eV too low (28%), and its 0/−1 levels 0.13 eV too high (12%). On SiC those of a C adatom over a second-layer C, which may not be the measured centre, were 2.01 eV too high (62%). On the hollow site, which was tried afterwards, its +1/0 level was 0.43 eV too low (13%), and its 0/−1 level 0.92 eV too high (28%). Against 46 measured levels of main-group defects in bulk crystals, placed in the middle of such stacks' channels, HSE06 gave a value for 43, and was 0.13 eV off on average (7% of the gap). That missed our marks, but beat predicting no change between like cases. Against 24 measured levels of transition metals placed likewise, HSE06 was 0.18 eV off on average (13% of the gap). That passed our check. Against 9 measured levels in insulators, which are less surely assigned, HSE06 gave a value for 7, and was 0.54 eV off on average (8% of the insulator's calculated gap), mostly too low. That missed our marks, but beat predicting no change between like cases. Against 36 measured valence offsets at insulators, HSE06 was 0.73 eV off on average (36% of their size), mostly too low. That missed our marks, but beat predicting no change between like cases. HSE06's isotropic hyperfine couplings were a median of 22% from 9 measured ones. That missed our marks, but beat predicting no change between like cases."], "members": [{"member": "1.4 Å into the Al₀.₂₅Ga₀.₇₅N from interface 2, the N face, (000-1), of Al₀.₂₅Ga₀.₇₅N under SiO₂ (at Al23, which was bonded to four N)", "note": "In HSE06's charge +4, +3, +1 and 0 a neighbouring N has moved into the vacant site and left its own, which makes another defect. So a level between such a charge and another joins two different defects. In HSE06 these atoms have left their sites in the clean stack, by up to 3.0 Å: in charge +4, +3 and 0, O162; in charge +2, N8 and O171; in charge +1, N5 and O162. The energies and levels of such a charge include that rearrangement. A cell of twice the area moves HSE06's energy of charge +2 by -0.42 eV, so the values aren't converged to better than that.", "HSE06": 2.99, "HISS": 3.47, "TASK": 2.57, "r²SCAN": 2.47}, {"member": "3.9 Å into the Al₀.₂₅Ga₀.₇₅N from interface 2, the N face, (000-1), of Al₀.₂₅Ga₀.₇₅N under SiO₂ (at Al56, which was bonded to four N)", "note": "In HSE06's charge +4, +3 and +2 a neighbouring N has moved into the vacant site and left its own, which makes another defect. So a level between such a charge and another joins two different defects. In charge +4 the atoms ended in different forms in HSE06 and r²SCAN, so part of their difference is one of structure. A cell of twice the area moves HSE06's energy of charge +4 by -0.22 eV, so the values aren't converged to better than that.", "HSE06": 2.39, "HISS": 2.83, "TASK": 1.85, "r²SCAN": 1.94}, {"member": "5.9 Å into the Al₀.₂₅Ga₀.₇₅N from interface 1, the metal face, (0001), of Al₀.₂₅Ga₀.₇₅N under SiO₂ (at Al81, which was bonded to four N)", "note": "In HSE06's charge +4, +3 and +2 a neighbouring N has moved into the vacant site and left its own, which makes another defect. So a level between such a charge and another joins two different defects. In HSE06 these atoms have left their sites in the clean stack, by up to 3.0 Å: in charge +4, N63. The energies and levels of such a charge include that rearrangement. A cell of twice the area moves HSE06's energy of charge +4 by -0.22 eV, so the values aren't converged to better than that.", "HSE06": 2.38, "HISS": 2.85, "TASK": 1.86, "r²SCAN": 1.9}], "agreement": {"margin": 0.05, "HISS against HSE06": {"on_each_member's_sign": {"agree": 3, "disagree": 0}, "on_each_pair's_order": {"agree": 2, "disagree": 0, "too_close_to_tell": 1}, "mean_difference": 0.463, "mean_absolute_difference_as_percent_of_the_mean_size": 17.9, "mean_absolute_difference_in_changes_between_members_as_percent_of_their_mean_size": 6.6}, "TASK against HSE06": {"on_each_member's_sign": {"agree": 3, "disagree": 0}, "on_each_pair's_order": {"agree": 2, "disagree": 0, "too_close_to_tell": 1}, "mean_difference": -0.493, "mean_absolute_difference_as_percent_of_the_mean_size": 19.1, "mean_absolute_difference_in_changes_between_members_as_percent_of_their_mean_size": 19.7}, "r²SCAN against HSE06": {"on_each_member's_sign": {"agree": 3, "disagree": 0}, "on_each_pair's_order": {"agree": 2, "disagree": 0, "too_close_to_tell": 1}, "mean_difference": -0.483, "mean_absolute_difference_as_percent_of_the_mean_size": 18.7, "mean_absolute_difference_in_changes_between_members_as_percent_of_their_mean_size": 11.5}}}, {"quantity": "the formation energy of charge +4, in eV, with atoms exchanged with their elements and the Fermi level at the valence edge of Al₀.₂₅Ga₀.₇₅N", "methods_and_checks": ["Plane-wave PAW DFT, with waves that fade out about a cutoff of 510 eV and end at 561, the one k-point (¼, ¼, ¼) and 0.01 eV of Gaussian smearing. The meta-GGA r²SCAN and the screened hybrid HSE06 each relaxed all the atoms, at a fixed lattice. Each cell is a periodic stack of 200 to 350 atoms or so, and a charge's images are corrected for in a model of layered dielectrics. Each charge has the lowest form that a search found near that site with the charge kept at the defect. Where a level lies outside the stack's gap, one of its charges is only metastable, and may lie several eV over a form that gives its carrier to the bands. A layer's band edges are calculated apart, in the same functional on a k-mesh, and lined up by the potential at its inner atoms. They are the bulk material's, and lack a thin layer's confinement, though a monolayer's are those of the lone sheet. A crystal's have r²SCAN's shift from spin–orbit coupling, which nothing else has, and a glass's lie in the tails of its bands. Against 10 measured levels of dangling bonds at Si and SiC under SiO₂, HSE06 was 0.58 eV off on average (28% of the gap). That failed our check, as it did no better between like cases than predicting no change. On Si its +1/0 levels were on average 0.31 eV too low (28%), and its 0/−1 levels 0.13 eV too high (12%). On SiC those of a C adatom over a second-layer C, which may not be the measured centre, were 2.01 eV too high (62%). On the hollow site, which was tried afterwards, its +1/0 level was 0.43 eV too low (13%), and its 0/−1 level 0.92 eV too high (28%). Against 46 measured levels of main-group defects in bulk crystals, placed in the middle of such stacks' channels, HSE06 gave a value for 43, and was 0.13 eV off on average (7% of the gap). That missed our marks, but beat predicting no change between like cases. Against 24 measured levels of transition metals placed likewise, HSE06 was 0.18 eV off on average (13% of the gap). That passed our check. Against 9 measured levels in insulators, which are less surely assigned, HSE06 gave a value for 7, and was 0.54 eV off on average (8% of the insulator's calculated gap), mostly too low. That missed our marks, but beat predicting no change between like cases. Against 36 measured valence offsets at insulators, HSE06 was 0.73 eV off on average (36% of their size), mostly too low. That missed our marks, but beat predicting no change between like cases. HSE06's isotropic hyperfine couplings were a median of 22% from 9 measured ones. That missed our marks, but beat predicting no change between like cases."], "members": [{"member": "1.4 Å into the Al₀.₂₅Ga₀.₇₅N from interface 2, the N face, (000-1), of Al₀.₂₅Ga₀.₇₅N under SiO₂ (at Al23, which was bonded to four N)", "note": "In HSE06's charge +4, +3, +1 and 0 a neighbouring N has moved into the vacant site and left its own, which makes another defect. So a level between such a charge and another joins two different defects. In HSE06 these atoms have left their sites in the clean stack, by up to 3.0 Å: in charge +4, +3 and 0, O162; in charge +2, N8 and O171; in charge +1, N5 and O162. The energies and levels of such a charge include that rearrangement. A cell of twice the area moves HSE06's energy of charge +2 by -0.42 eV, so the values aren't converged to better than that.", "HSE06": 4.92, "HISS": 4.11}, {"member": "3.9 Å into the Al₀.₂₅Ga₀.₇₅N from interface 2, the N face, (000-1), of Al₀.₂₅Ga₀.₇₅N under SiO₂ (at Al56, which was bonded to four N)", "note": "In HSE06's charge +4, +3 and +2 a neighbouring N has moved into the vacant site and left its own, which makes another defect. So a level between such a charge and another joins two different defects. In charge +4 the atoms ended in different forms in HSE06 and r²SCAN, so part of their difference is one of structure. A cell of twice the area moves HSE06's energy of charge +4 by -0.22 eV, so the values aren't converged to better than that.", "HSE06": 7.18, "HISS": 6.32, "r²SCAN": 9.82}, {"member": "5.9 Å into the Al₀.₂₅Ga₀.₇₅N from interface 1, the metal face, (0001), of Al₀.₂₅Ga₀.₇₅N under SiO₂ (at Al81, which was bonded to four N)", "note": "In HSE06's charge +4, +3 and +2 a neighbouring N has moved into the vacant site and left its own, which makes another defect. So a level between such a charge and another joins two different defects. In HSE06 these atoms have left their sites in the clean stack, by up to 3.0 Å: in charge +4, N63. The energies and levels of such a charge include that rearrangement. A cell of twice the area moves HSE06's energy of charge +4 by -0.22 eV, so the values aren't converged to better than that.", "HSE06": 6.98, "HISS": 6.05, "r²SCAN": 9.39}], "agreement": {"margin": 0.05, "all methods": {"on_each_member's_sign": {"agree": 3, "disagree": 0}, "on_each_pair's_order": {"agree": 3, "disagree": 0}}, "HISS against HSE06": {"on_each_member's_sign": {"agree": 3, "disagree": 0}, "on_each_pair's_order": {"agree": 3, "disagree": 0}, "mean_difference": -0.867, "mean_absolute_difference_as_percent_of_the_mean_size": 13.6, "mean_absolute_difference_in_changes_between_members_as_percent_of_their_mean_size": 5.3}, "r²SCAN against HSE06": {"on_each_member's_sign": {"agree": 2, "disagree": 0}, "on_each_pair's_order": {"agree": 1, "disagree": 0}, "mean_difference": 2.53, "mean_absolute_difference_as_percent_of_the_mean_size": 35.7, "mean_absolute_difference_in_changes_between_members_as_percent_of_their_mean_size": 115.0}}}, {"quantity": "the formation energy of charge +3, in eV, with atoms exchanged with their elements and the Fermi level at the valence edge of Al₀.₂₅Ga₀.₇₅N", "methods_and_checks": ["Plane-wave PAW DFT, with waves that fade out about a cutoff of 510 eV and end at 561, the one k-point (¼, ¼, ¼) and 0.01 eV of Gaussian smearing. The meta-GGA r²SCAN and the screened hybrid HSE06 each relaxed all the atoms, at a fixed lattice. Each cell is a periodic stack of 200 to 350 atoms or so, and a charge's images are corrected for in a model of layered dielectrics. Each charge has the lowest form that a search found near that site with the charge kept at the defect. Where a level lies outside the stack's gap, one of its charges is only metastable, and may lie several eV over a form that gives its carrier to the bands. A layer's band edges are calculated apart, in the same functional on a k-mesh, and lined up by the potential at its inner atoms. They are the bulk material's, and lack a thin layer's confinement, though a monolayer's are those of the lone sheet. A crystal's have r²SCAN's shift from spin–orbit coupling, which nothing else has, and a glass's lie in the tails of its bands. Against 10 measured levels of dangling bonds at Si and SiC under SiO₂, HSE06 was 0.58 eV off on average (28% of the gap). That failed our check, as it did no better between like cases than predicting no change. On Si its +1/0 levels were on average 0.31 eV too low (28%), and its 0/−1 levels 0.13 eV too high (12%). On SiC those of a C adatom over a second-layer C, which may not be the measured centre, were 2.01 eV too high (62%). On the hollow site, which was tried afterwards, its +1/0 level was 0.43 eV too low (13%), and its 0/−1 level 0.92 eV too high (28%). Against 46 measured levels of main-group defects in bulk crystals, placed in the middle of such stacks' channels, HSE06 gave a value for 43, and was 0.13 eV off on average (7% of the gap). That missed our marks, but beat predicting no change between like cases. Against 24 measured levels of transition metals placed likewise, HSE06 was 0.18 eV off on average (13% of the gap). That passed our check. Against 9 measured levels in insulators, which are less surely assigned, HSE06 gave a value for 7, and was 0.54 eV off on average (8% of the insulator's calculated gap), mostly too low. That missed our marks, but beat predicting no change between like cases. Against 36 measured valence offsets at insulators, HSE06 was 0.73 eV off on average (36% of their size), mostly too low. That missed our marks, but beat predicting no change between like cases. HSE06's isotropic hyperfine couplings were a median of 22% from 9 measured ones. That missed our marks, but beat predicting no change between like cases."], "members": [{"member": "1.4 Å into the Al₀.₂₅Ga₀.₇₅N from interface 2, the N face, (000-1), of Al₀.₂₅Ga₀.₇₅N under SiO₂ (at Al23, which was bonded to four N)", "note": "In HSE06's charge +4, +3, +1 and 0 a neighbouring N has moved into the vacant site and left its own, which makes another defect. So a level between such a charge and another joins two different defects. In HSE06 these atoms have left their sites in the clean stack, by up to 3.0 Å: in charge +4, +3 and 0, O162; in charge +2, N8 and O171; in charge +1, N5 and O162. The energies and levels of such a charge include that rearrangement. A cell of twice the area moves HSE06's energy of charge +2 by -0.42 eV, so the values aren't converged to better than that.", "HSE06": 4.63, "HISS": 4.14, "r²SCAN": 6.64}, {"member": "3.9 Å into the Al₀.₂₅Ga₀.₇₅N from interface 2, the N face, (000-1), of Al₀.₂₅Ga₀.₇₅N under SiO₂ (at Al56, which was bonded to four N)", "note": "In HSE06's charge +4, +3 and +2 a neighbouring N has moved into the vacant site and left its own, which makes another defect. So a level between such a charge and another joins two different defects. In charge +4 the atoms ended in different forms in HSE06 and r²SCAN, so part of their difference is one of structure. A cell of twice the area moves HSE06's energy of charge +4 by -0.22 eV, so the values aren't converged to better than that.", "HSE06": 6.91, "HISS": 6.49, "r²SCAN": 8.81}, {"member": "5.9 Å into the Al₀.₂₅Ga₀.₇₅N from interface 1, the metal face, (0001), of Al₀.₂₅Ga₀.₇₅N under SiO₂ (at Al81, which was bonded to four N)", "note": "In HSE06's charge +4, +3 and +2 a neighbouring N has moved into the vacant site and left its own, which makes another defect. So a level between such a charge and another joins two different defects. In HSE06 these atoms have left their sites in the clean stack, by up to 3.0 Å: in charge +4, N63. The energies and levels of such a charge include that rearrangement. A cell of twice the area moves HSE06's energy of charge +4 by -0.22 eV, so the values aren't converged to better than that.", "HSE06": 6.88, "HISS": 6.39, "r²SCAN": 8.77}], "agreement": {"margin": 0.05, "all methods": {"on_each_member's_sign": {"agree": 3, "disagree": 0}, "on_each_pair's_order": {"agree": 2, "disagree": 0, "too_close_to_tell": 1}}, "HISS against HSE06": {"on_each_member's_sign": {"agree": 3, "disagree": 0}, "on_each_pair's_order": {"agree": 2, "disagree": 0, "too_close_to_tell": 1}, "mean_difference": -0.467, "mean_absolute_difference_as_percent_of_the_mean_size": 7.6, "mean_absolute_difference_in_changes_between_members_as_percent_of_their_mean_size": 3.1}, "r²SCAN against HSE06": {"on_each_member's_sign": {"agree": 3, "disagree": 0}, "on_each_pair's_order": {"agree": 2, "disagree": 0, "too_close_to_tell": 1}, "mean_difference": 1.93, "mean_absolute_difference_as_percent_of_the_mean_size": 31.5, "mean_absolute_difference_in_changes_between_members_as_percent_of_their_mean_size": 5.3}}}, {"quantity": "the formation energy of charge +2, in eV, with atoms exchanged with their elements and the Fermi level at the valence edge of Al₀.₂₅Ga₀.₇₅N", "methods_and_checks": ["Plane-wave PAW DFT, with waves that fade out about a cutoff of 510 eV and end at 561, the one k-point (¼, ¼, ¼) and 0.01 eV of Gaussian smearing. The meta-GGA r²SCAN and the screened hybrid HSE06 each relaxed all the atoms, at a fixed lattice. Each cell is a periodic stack of 200 to 350 atoms or so, and a charge's images are corrected for in a model of layered dielectrics. Each charge has the lowest form that a search found near that site with the charge kept at the defect. Where a level lies outside the stack's gap, one of its charges is only metastable, and may lie several eV over a form that gives its carrier to the bands. A layer's band edges are calculated apart, in the same functional on a k-mesh, and lined up by the potential at its inner atoms. They are the bulk material's, and lack a thin layer's confinement, though a monolayer's are those of the lone sheet. A crystal's have r²SCAN's shift from spin–orbit coupling, which nothing else has, and a glass's lie in the tails of its bands. Against 10 measured levels of dangling bonds at Si and SiC under SiO₂, HSE06 was 0.58 eV off on average (28% of the gap). That failed our check, as it did no better between like cases than predicting no change. On Si its +1/0 levels were on average 0.31 eV too low (28%), and its 0/−1 levels 0.13 eV too high (12%). On SiC those of a C adatom over a second-layer C, which may not be the measured centre, were 2.01 eV too high (62%). On the hollow site, which was tried afterwards, its +1/0 level was 0.43 eV too low (13%), and its 0/−1 level 0.92 eV too high (28%). Against 46 measured levels of main-group defects in bulk crystals, placed in the middle of such stacks' channels, HSE06 gave a value for 43, and was 0.13 eV off on average (7% of the gap). That missed our marks, but beat predicting no change between like cases. Against 24 measured levels of transition metals placed likewise, HSE06 was 0.18 eV off on average (13% of the gap). That passed our check. Against 9 measured levels in insulators, which are less surely assigned, HSE06 gave a value for 7, and was 0.54 eV off on average (8% of the insulator's calculated gap), mostly too low. That missed our marks, but beat predicting no change between like cases. Against 36 measured valence offsets at insulators, HSE06 was 0.73 eV off on average (36% of their size), mostly too low. That missed our marks, but beat predicting no change between like cases. HSE06's isotropic hyperfine couplings were a median of 22% from 9 measured ones. That missed our marks, but beat predicting no change between like cases."], "members": [{"member": "1.4 Å into the Al₀.₂₅Ga₀.₇₅N from interface 2, the N face, (000-1), of Al₀.₂₅Ga₀.₇₅N under SiO₂ (at Al23, which was bonded to four N)", "note": "In HSE06's charge +4, +3, +1 and 0 a neighbouring N has moved into the vacant site and left its own, which makes another defect. So a level between such a charge and another joins two different defects. In HSE06 these atoms have left their sites in the clean stack, by up to 3.0 Å: in charge +4, +3 and 0, O162; in charge +2, N8 and O171; in charge +1, N5 and O162. The energies and levels of such a charge include that rearrangement. A cell of twice the area moves HSE06's energy of charge +2 by -0.42 eV, so the values aren't converged to better than that.", "HSE06": 5.78, "HISS": 5.53, "r²SCAN": 7.04}, {"member": "3.9 Å into the Al₀.₂₅Ga₀.₇₅N from interface 2, the N face, (000-1), of Al₀.₂₅Ga₀.₇₅N under SiO₂ (at Al56, which was bonded to four N)", "note": "In HSE06's charge +4, +3 and +2 a neighbouring N has moved into the vacant site and left its own, which makes another defect. So a level between such a charge and another joins two different defects. In charge +4 the atoms ended in different forms in HSE06 and r²SCAN, so part of their difference is one of structure. A cell of twice the area moves HSE06's energy of charge +4 by -0.22 eV, so the values aren't converged to better than that.", "HSE06": 7.87, "HISS": 7.76, "r²SCAN": 9.18}, {"member": "5.9 Å into the Al₀.₂₅Ga₀.₇₅N from interface 1, the metal face, (0001), of Al₀.₂₅Ga₀.₇₅N under SiO₂ (at Al81, which was bonded to four N)", "note": "In HSE06's charge +4, +3 and +2 a neighbouring N has moved into the vacant site and left its own, which makes another defect. So a level between such a charge and another joins two different defects. In HSE06 these atoms have left their sites in the clean stack, by up to 3.0 Å: in charge +4, N63. The energies and levels of such a charge include that rearrangement. A cell of twice the area moves HSE06's energy of charge +4 by -0.22 eV, so the values aren't converged to better than that.", "HSE06": 7.73, "HISS": 7.55, "r²SCAN": 9.05}], "agreement": {"margin": 0.05, "all methods": {"on_each_member's_sign": {"agree": 3, "disagree": 0}, "on_each_pair's_order": {"agree": 3, "disagree": 0}}, "HISS against HSE06": {"on_each_member's_sign": {"agree": 3, "disagree": 0}, "on_each_pair's_order": {"agree": 3, "disagree": 0}, "mean_difference": -0.18, "mean_absolute_difference_as_percent_of_the_mean_size": 2.5, "mean_absolute_difference_in_changes_between_members_as_percent_of_their_mean_size": 6.7}, "r²SCAN against HSE06": {"on_each_member's_sign": {"agree": 3, "disagree": 0}, "on_each_pair's_order": {"agree": 3, "disagree": 0}, "mean_difference": 1.3, "mean_absolute_difference_as_percent_of_the_mean_size": 18.2, "mean_absolute_difference_in_changes_between_members_as_percent_of_their_mean_size": 2.9}}}, {"quantity": "the formation energy of charge +1, in eV, with atoms exchanged with their elements and the Fermi level at the valence edge of Al₀.₂₅Ga₀.₇₅N", "methods_and_checks": ["Plane-wave PAW DFT, with waves that fade out about a cutoff of 510 eV and end at 561, the one k-point (¼, ¼, ¼) and 0.01 eV of Gaussian smearing. The meta-GGA r²SCAN and the screened hybrid HSE06 each relaxed all the atoms, at a fixed lattice. Each cell is a periodic stack of 200 to 350 atoms or so, and a charge's images are corrected for in a model of layered dielectrics. Each charge has the lowest form that a search found near that site with the charge kept at the defect. Where a level lies outside the stack's gap, one of its charges is only metastable, and may lie several eV over a form that gives its carrier to the bands. A layer's band edges are calculated apart, in the same functional on a k-mesh, and lined up by the potential at its inner atoms. They are the bulk material's, and lack a thin layer's confinement, though a monolayer's are those of the lone sheet. A crystal's have r²SCAN's shift from spin–orbit coupling, which nothing else has, and a glass's lie in the tails of its bands. Against 10 measured levels of dangling bonds at Si and SiC under SiO₂, HSE06 was 0.58 eV off on average (28% of the gap). That failed our check, as it did no better between like cases than predicting no change. On Si its +1/0 levels were on average 0.31 eV too low (28%), and its 0/−1 levels 0.13 eV too high (12%). On SiC those of a C adatom over a second-layer C, which may not be the measured centre, were 2.01 eV too high (62%). On the hollow site, which was tried afterwards, its +1/0 level was 0.43 eV too low (13%), and its 0/−1 level 0.92 eV too high (28%). Against 46 measured levels of main-group defects in bulk crystals, placed in the middle of such stacks' channels, HSE06 gave a value for 43, and was 0.13 eV off on average (7% of the gap). That missed our marks, but beat predicting no change between like cases. Against 24 measured levels of transition metals placed likewise, HSE06 was 0.18 eV off on average (13% of the gap). That passed our check. Against 9 measured levels in insulators, which are less surely assigned, HSE06 gave a value for 7, and was 0.54 eV off on average (8% of the insulator's calculated gap), mostly too low. That missed our marks, but beat predicting no change between like cases. Against 36 measured valence offsets at insulators, HSE06 was 0.73 eV off on average (36% of their size), mostly too low. That missed our marks, but beat predicting no change between like cases. HSE06's isotropic hyperfine couplings were a median of 22% from 9 measured ones. That missed our marks, but beat predicting no change between like cases."], "members": [{"member": "1.4 Å into the Al₀.₂₅Ga₀.₇₅N from interface 2, the N face, (000-1), of Al₀.₂₅Ga₀.₇₅N under SiO₂ (at Al23, which was bonded to four N)", "note": "In HSE06's charge +4, +3, +1 and 0 a neighbouring N has moved into the vacant site and left its own, which makes another defect. So a level between such a charge and another joins two different defects. In HSE06 these atoms have left their sites in the clean stack, by up to 3.0 Å: in charge +4, +3 and 0, O162; in charge +2, N8 and O171; in charge +1, N5 and O162. The energies and levels of such a charge include that rearrangement. A cell of twice the area moves HSE06's energy of charge +2 by -0.42 eV, so the values aren't converged to better than that.", "HSE06": 7.03, "HISS": 7.12, "r²SCAN": 7.58}, {"member": "3.9 Å into the Al₀.₂₅Ga₀.₇₅N from interface 2, the N face, (000-1), of Al₀.₂₅Ga₀.₇₅N under SiO₂ (at Al56, which was bonded to four N)", "note": "In HSE06's charge +4, +3 and +2 a neighbouring N has moved into the vacant site and left its own, which makes another defect. So a level between such a charge and another joins two different defects. In charge +4 the atoms ended in different forms in HSE06 and r²SCAN, so part of their difference is one of structure. A cell of twice the area moves HSE06's energy of charge +4 by -0.22 eV, so the values aren't converged to better than that.", "HSE06": 8.84, "HISS": 8.53, "r²SCAN": 9.14}, {"member": "5.9 Å into the Al₀.₂₅Ga₀.₇₅N from interface 1, the metal face, (0001), of Al₀.₂₅Ga₀.₇₅N under SiO₂ (at Al81, which was bonded to four N)", "note": "In HSE06's charge +4, +3 and +2 a neighbouring N has moved into the vacant site and left its own, which makes another defect. So a level between such a charge and another joins two different defects. In HSE06 these atoms have left their sites in the clean stack, by up to 3.0 Å: in charge +4, N63. The energies and levels of such a charge include that rearrangement. A cell of twice the area moves HSE06's energy of charge +4 by -0.22 eV, so the values aren't converged to better than that.", "HSE06": 8.81, "HISS": 8.54, "r²SCAN": 9.06}], "agreement": {"margin": 0.05, "all methods": {"on_each_member's_sign": {"agree": 3, "disagree": 0}, "on_each_pair's_order": {"agree": 2, "disagree": 0, "too_close_to_tell": 1}}, "HISS against HSE06": {"on_each_member's_sign": {"agree": 3, "disagree": 0}, "on_each_pair's_order": {"agree": 2, "disagree": 0, "too_close_to_tell": 1}, "mean_difference": -0.163, "mean_absolute_difference_as_percent_of_the_mean_size": 2.7, "mean_absolute_difference_in_changes_between_members_as_percent_of_their_mean_size": 22.1}, "r²SCAN against HSE06": {"on_each_member's_sign": {"agree": 3, "disagree": 0}, "on_each_pair's_order": {"agree": 2, "disagree": 0, "too_close_to_tell": 1}, "mean_difference": 0.367, "mean_absolute_difference_as_percent_of_the_mean_size": 4.5, "mean_absolute_difference_in_changes_between_members_as_percent_of_their_mean_size": 16.6}}}, {"quantity": "the formation energy of charge 0, in eV, with atoms exchanged with their elements", "methods_and_checks": ["Plane-wave PAW DFT, with waves that fade out about a cutoff of 510 eV and end at 561, the one k-point (¼, ¼, ¼) and 0.01 eV of Gaussian smearing. The meta-GGA r²SCAN and the screened hybrid HSE06 each relaxed all the atoms, at a fixed lattice. Each cell is a periodic stack of 200 to 350 atoms or so, and a charge's images are corrected for in a model of layered dielectrics. Each charge has the lowest form that a search found near that site with the charge kept at the defect. Where a level lies outside the stack's gap, one of its charges is only metastable, and may lie several eV over a form that gives its carrier to the bands. A layer's band edges are calculated apart, in the same functional on a k-mesh, and lined up by the potential at its inner atoms. They are the bulk material's, and lack a thin layer's confinement, though a monolayer's are those of the lone sheet. A crystal's have r²SCAN's shift from spin–orbit coupling, which nothing else has, and a glass's lie in the tails of its bands. Against 10 measured levels of dangling bonds at Si and SiC under SiO₂, HSE06 was 0.58 eV off on average (28% of the gap). That failed our check, as it did no better between like cases than predicting no change. On Si its +1/0 levels were on average 0.31 eV too low (28%), and its 0/−1 levels 0.13 eV too high (12%). On SiC those of a C adatom over a second-layer C, which may not be the measured centre, were 2.01 eV too high (62%). On the hollow site, which was tried afterwards, its +1/0 level was 0.43 eV too low (13%), and its 0/−1 level 0.92 eV too high (28%). Against 46 measured levels of main-group defects in bulk crystals, placed in the middle of such stacks' channels, HSE06 gave a value for 43, and was 0.13 eV off on average (7% of the gap). That missed our marks, but beat predicting no change between like cases. Against 24 measured levels of transition metals placed likewise, HSE06 was 0.18 eV off on average (13% of the gap). That passed our check. Against 9 measured levels in insulators, which are less surely assigned, HSE06 gave a value for 7, and was 0.54 eV off on average (8% of the insulator's calculated gap), mostly too low. That missed our marks, but beat predicting no change between like cases. Against 36 measured valence offsets at insulators, HSE06 was 0.73 eV off on average (36% of their size), mostly too low. That missed our marks, but beat predicting no change between like cases. HSE06's isotropic hyperfine couplings were a median of 22% from 9 measured ones. That missed our marks, but beat predicting no change between like cases."], "members": [{"member": "1.4 Å into the Al₀.₂₅Ga₀.₇₅N from interface 2, the N face, (000-1), of Al₀.₂₅Ga₀.₇₅N under SiO₂ (at Al23, which was bonded to four N)", "note": "In HSE06's charge +4, +3, +1 and 0 a neighbouring N has moved into the vacant site and left its own, which makes another defect. So a level between such a charge and another joins two different defects. In HSE06 these atoms have left their sites in the clean stack, by up to 3.0 Å: in charge +4, +3 and 0, O162; in charge +2, N8 and O171; in charge +1, N5 and O162. The energies and levels of such a charge include that rearrangement. A cell of twice the area moves HSE06's energy of charge +2 by -0.42 eV, so the values aren't converged to better than that.", "HSE06": 8.9, "HISS": 9.25, "r²SCAN": 9.04}, {"member": "3.9 Å into the Al₀.₂₅Ga₀.₇₅N from interface 2, the N face, (000-1), of Al₀.₂₅Ga₀.₇₅N under SiO₂ (at Al56, which was bonded to four N)", "note": "In HSE06's charge +4, +3 and +2 a neighbouring N has moved into the vacant site and left its own, which makes another defect. So a level between such a charge and another joins two different defects. In charge +4 the atoms ended in different forms in HSE06 and r²SCAN, so part of their difference is one of structure. A cell of twice the area moves HSE06's energy of charge +4 by -0.22 eV, so the values aren't converged to better than that.", "HSE06": 9.55, "HISS": 9.75, "r²SCAN": 9.25}, {"member": "5.9 Å into the Al₀.₂₅Ga₀.₇₅N from interface 1, the metal face, (0001), of Al₀.₂₅Ga₀.₇₅N under SiO₂ (at Al81, which was bonded to four N)", "note": "In HSE06's charge +4, +3 and +2 a neighbouring N has moved into the vacant site and left its own, which makes another defect. So a level between such a charge and another joins two different defects. In HSE06 these atoms have left their sites in the clean stack, by up to 3.0 Å: in charge +4, N63. The energies and levels of such a charge include that rearrangement. A cell of twice the area moves HSE06's energy of charge +4 by -0.22 eV, so the values aren't converged to better than that.", "HSE06": 9.32, "HISS": 9.42, "r²SCAN": 9.11}], "agreement": {"margin": 0.05, "all methods": {"on_each_member's_sign": {"agree": 3, "disagree": 0}, "on_each_pair's_order": {"agree": 3, "disagree": 0}}, "HISS against HSE06": {"on_each_member's_sign": {"agree": 3, "disagree": 0}, "on_each_pair's_order": {"agree": 3, "disagree": 0}, "mean_difference": 0.217, "mean_absolute_difference_as_percent_of_the_mean_size": 2.3, "mean_absolute_difference_in_changes_between_members_as_percent_of_their_mean_size": 38.5}, "r²SCAN against HSE06": {"on_each_member's_sign": {"agree": 3, "disagree": 0}, "on_each_pair's_order": {"agree": 3, "disagree": 0}, "mean_difference": -0.123, "mean_absolute_difference_as_percent_of_the_mean_size": 2.3, "mean_absolute_difference_in_changes_between_members_as_percent_of_their_mean_size": 67.7}}}, {"quantity": "the formation energy of charge −1, in eV, with atoms exchanged with their elements and the Fermi level at the valence edge of Al₀.₂₅Ga₀.₇₅N", "methods_and_checks": ["Plane-wave PAW DFT, with waves that fade out about a cutoff of 510 eV and end at 561, the one k-point (¼, ¼, ¼) and 0.01 eV of Gaussian smearing. The meta-GGA r²SCAN and the screened hybrid HSE06 each relaxed all the atoms, at a fixed lattice. Each cell is a periodic stack of 200 to 350 atoms or so, and a charge's images are corrected for in a model of layered dielectrics. Each charge has the lowest form that a search found near that site with the charge kept at the defect. Where a level lies outside the stack's gap, one of its charges is only metastable, and may lie several eV over a form that gives its carrier to the bands. A layer's band edges are calculated apart, in the same functional on a k-mesh, and lined up by the potential at its inner atoms. They are the bulk material's, and lack a thin layer's confinement, though a monolayer's are those of the lone sheet. A crystal's have r²SCAN's shift from spin–orbit coupling, which nothing else has, and a glass's lie in the tails of its bands. Against 10 measured levels of dangling bonds at Si and SiC under SiO₂, HSE06 was 0.58 eV off on average (28% of the gap). That failed our check, as it did no better between like cases than predicting no change. On Si its +1/0 levels were on average 0.31 eV too low (28%), and its 0/−1 levels 0.13 eV too high (12%). On SiC those of a C adatom over a second-layer C, which may not be the measured centre, were 2.01 eV too high (62%). On the hollow site, which was tried afterwards, its +1/0 level was 0.43 eV too low (13%), and its 0/−1 level 0.92 eV too high (28%). Against 46 measured levels of main-group defects in bulk crystals, placed in the middle of such stacks' channels, HSE06 gave a value for 43, and was 0.13 eV off on average (7% of the gap). That missed our marks, but beat predicting no change between like cases. Against 24 measured levels of transition metals placed likewise, HSE06 was 0.18 eV off on average (13% of the gap). That passed our check. Against 9 measured levels in insulators, which are less surely assigned, HSE06 gave a value for 7, and was 0.54 eV off on average (8% of the insulator's calculated gap), mostly too low. That missed our marks, but beat predicting no change between like cases. Against 36 measured valence offsets at insulators, HSE06 was 0.73 eV off on average (36% of their size), mostly too low. That missed our marks, but beat predicting no change between like cases. HSE06's isotropic hyperfine couplings were a median of 22% from 9 measured ones. That missed our marks, but beat predicting no change between like cases."], "members": [{"member": "1.4 Å into the Al₀.₂₅Ga₀.₇₅N from interface 2, the N face, (000-1), of Al₀.₂₅Ga₀.₇₅N under SiO₂ (at Al23, which was bonded to four N)", "note": "In HSE06's charge +4, +3, +1 and 0 a neighbouring N has moved into the vacant site and left its own, which makes another defect. So a level between such a charge and another joins two different defects. In HSE06 these atoms have left their sites in the clean stack, by up to 3.0 Å: in charge +4, +3 and 0, O162; in charge +2, N8 and O171; in charge +1, N5 and O162. The energies and levels of such a charge include that rearrangement. A cell of twice the area moves HSE06's energy of charge +2 by -0.42 eV, so the values aren't converged to better than that.", "HSE06": 10.78, "HISS": 11.42, "r²SCAN": 10.03}, {"member": "3.9 Å into the Al₀.₂₅Ga₀.₇₅N from interface 2, the N face, (000-1), of Al₀.₂₅Ga₀.₇₅N under SiO₂ (at Al56, which was bonded to four N)", "note": "In HSE06's charge +4, +3 and +2 a neighbouring N has moved into the vacant site and left its own, which makes another defect. So a level between such a charge and another joins two different defects. In charge +4 the atoms ended in different forms in HSE06 and r²SCAN, so part of their difference is one of structure. A cell of twice the area moves HSE06's energy of charge +4 by -0.22 eV, so the values aren't converged to better than that.", "HSE06": 11.37, "HISS": 11.98, "r²SCAN": 10.62}, {"member": "5.9 Å into the Al₀.₂₅Ga₀.₇₅N from interface 1, the metal face, (0001), of Al₀.₂₅Ga₀.₇₅N under SiO₂ (at Al81, which was bonded to four N)", "note": "In HSE06's charge +4, +3 and +2 a neighbouring N has moved into the vacant site and left its own, which makes another defect. So a level between such a charge and another joins two different defects. In HSE06 these atoms have left their sites in the clean stack, by up to 3.0 Å: in charge +4, N63. The energies and levels of such a charge include that rearrangement. A cell of twice the area moves HSE06's energy of charge +4 by -0.22 eV, so the values aren't converged to better than that.", "HSE06": 10.51, "HISS": 11.04, "r²SCAN": 9.81}], "agreement": {"margin": 0.05, "all methods": {"on_each_member's_sign": {"agree": 3, "disagree": 0}, "on_each_pair's_order": {"agree": 3, "disagree": 0}}, "HISS against HSE06": {"on_each_member's_sign": {"agree": 3, "disagree": 0}, "on_each_pair's_order": {"agree": 3, "disagree": 0}, "mean_difference": 0.593, "mean_absolute_difference_as_percent_of_the_mean_size": 5.5, "mean_absolute_difference_in_changes_between_members_as_percent_of_their_mean_size": 12.8}, "r²SCAN against HSE06": {"on_each_member's_sign": {"agree": 3, "disagree": 0}, "on_each_pair's_order": {"agree": 3, "disagree": 0}, "mean_difference": -0.733, "mean_absolute_difference_as_percent_of_the_mean_size": 6.7, "mean_absolute_difference_in_changes_between_members_as_percent_of_their_mean_size": 5.8}}}, {"quantity": "the formation energy of charge −2, in eV, with atoms exchanged with their elements and the Fermi level at the valence edge of Al₀.₂₅Ga₀.₇₅N", "methods_and_checks": ["Plane-wave PAW DFT, with waves that fade out about a cutoff of 510 eV and end at 561, the one k-point (¼, ¼, ¼) and 0.01 eV of Gaussian smearing. The meta-GGA r²SCAN and the screened hybrid HSE06 each relaxed all the atoms, at a fixed lattice. Each cell is a periodic stack of 200 to 350 atoms or so, and a charge's images are corrected for in a model of layered dielectrics. Each charge has the lowest form that a search found near that site with the charge kept at the defect. Where a level lies outside the stack's gap, one of its charges is only metastable, and may lie several eV over a form that gives its carrier to the bands. A layer's band edges are calculated apart, in the same functional on a k-mesh, and lined up by the potential at its inner atoms. They are the bulk material's, and lack a thin layer's confinement, though a monolayer's are those of the lone sheet. A crystal's have r²SCAN's shift from spin–orbit coupling, which nothing else has, and a glass's lie in the tails of its bands. Against 10 measured levels of dangling bonds at Si and SiC under SiO₂, HSE06 was 0.58 eV off on average (28% of the gap). That failed our check, as it did no better between like cases than predicting no change. On Si its +1/0 levels were on average 0.31 eV too low (28%), and its 0/−1 levels 0.13 eV too high (12%). On SiC those of a C adatom over a second-layer C, which may not be the measured centre, were 2.01 eV too high (62%). On the hollow site, which was tried afterwards, its +1/0 level was 0.43 eV too low (13%), and its 0/−1 level 0.92 eV too high (28%). Against 46 measured levels of main-group defects in bulk crystals, placed in the middle of such stacks' channels, HSE06 gave a value for 43, and was 0.13 eV off on average (7% of the gap). That missed our marks, but beat predicting no change between like cases. Against 24 measured levels of transition metals placed likewise, HSE06 was 0.18 eV off on average (13% of the gap). That passed our check. Against 9 measured levels in insulators, which are less surely assigned, HSE06 gave a value for 7, and was 0.54 eV off on average (8% of the insulator's calculated gap), mostly too low. That missed our marks, but beat predicting no change between like cases. Against 36 measured valence offsets at insulators, HSE06 was 0.73 eV off on average (36% of their size), mostly too low. That missed our marks, but beat predicting no change between like cases. HSE06's isotropic hyperfine couplings were a median of 22% from 9 measured ones. That missed our marks, but beat predicting no change between like cases."], "members": [{"member": "1.4 Å into the Al₀.₂₅Ga₀.₇₅N from interface 2, the N face, (000-1), of Al₀.₂₅Ga₀.₇₅N under SiO₂ (at Al23, which was bonded to four N)", "note": "In HSE06's charge +4, +3, +1 and 0 a neighbouring N has moved into the vacant site and left its own, which makes another defect. So a level between such a charge and another joins two different defects. In HSE06 these atoms have left their sites in the clean stack, by up to 3.0 Å: in charge +4, +3 and 0, O162; in charge +2, N8 and O171; in charge +1, N5 and O162. The energies and levels of such a charge include that rearrangement. A cell of twice the area moves HSE06's energy of charge +2 by -0.42 eV, so the values aren't converged to better than that.", "HSE06": 12.89, "HISS": 13.91, "r²SCAN": 11.65}, {"member": "3.9 Å into the Al₀.₂₅Ga₀.₇₅N from interface 2, the N face, (000-1), of Al₀.₂₅Ga₀.₇₅N under SiO₂ (at Al56, which was bonded to four N)", "note": "In HSE06's charge +4, +3 and +2 a neighbouring N has moved into the vacant site and left its own, which makes another defect. So a level between such a charge and another joins two different defects. In charge +4 the atoms ended in different forms in HSE06 and r²SCAN, so part of their difference is one of structure. A cell of twice the area moves HSE06's energy of charge +4 by -0.22 eV, so the values aren't converged to better than that.", "HSE06": 13.19, "HISS": 14.24, "r²SCAN": 11.9}, {"member": "5.9 Å into the Al₀.₂₅Ga₀.₇₅N from interface 1, the metal face, (0001), of Al₀.₂₅Ga₀.₇₅N under SiO₂ (at Al81, which was bonded to four N)", "note": "In HSE06's charge +4, +3 and +2 a neighbouring N has moved into the vacant site and left its own, which makes another defect. So a level between such a charge and another joins two different defects. In HSE06 these atoms have left their sites in the clean stack, by up to 3.0 Å: in charge +4, N63. The energies and levels of such a charge include that rearrangement. A cell of twice the area moves HSE06's energy of charge +4 by -0.22 eV, so the values aren't converged to better than that.", "HSE06": 12.33, "HISS": 13.31, "r²SCAN": 11.14}], "agreement": {"margin": 0.05, "all methods": {"on_each_member's_sign": {"agree": 3, "disagree": 0}, "on_each_pair's_order": {"agree": 3, "disagree": 0}}, "HISS against HSE06": {"on_each_member's_sign": {"agree": 3, "disagree": 0}, "on_each_pair's_order": {"agree": 3, "disagree": 0}, "mean_difference": 1.02, "mean_absolute_difference_as_percent_of_the_mean_size": 7.9, "mean_absolute_difference_in_changes_between_members_as_percent_of_their_mean_size": 8.1}, "r²SCAN against HSE06": {"on_each_member's_sign": {"agree": 3, "disagree": 0}, "on_each_pair's_order": {"agree": 3, "disagree": 0}, "mean_difference": -1.24, "mean_absolute_difference_as_percent_of_the_mean_size": 9.7, "mean_absolute_difference_in_changes_between_members_as_percent_of_their_mean_size": 11.6}}}, {"quantity": "the formation energy of charge −3, in eV, with atoms exchanged with their elements and the Fermi level at the valence edge of Al₀.₂₅Ga₀.₇₅N", "methods_and_checks": ["Plane-wave PAW DFT, with waves that fade out about a cutoff of 510 eV and end at 561, the one k-point (¼, ¼, ¼) and 0.01 eV of Gaussian smearing. The meta-GGA r²SCAN and the screened hybrid HSE06 each relaxed all the atoms, at a fixed lattice. Each cell is a periodic stack of 200 to 350 atoms or so, and a charge's images are corrected for in a model of layered dielectrics. Each charge has the lowest form that a search found near that site with the charge kept at the defect. Where a level lies outside the stack's gap, one of its charges is only metastable, and may lie several eV over a form that gives its carrier to the bands. A layer's band edges are calculated apart, in the same functional on a k-mesh, and lined up by the potential at its inner atoms. They are the bulk material's, and lack a thin layer's confinement, though a monolayer's are those of the lone sheet. A crystal's have r²SCAN's shift from spin–orbit coupling, which nothing else has, and a glass's lie in the tails of its bands. Against 10 measured levels of dangling bonds at Si and SiC under SiO₂, HSE06 was 0.58 eV off on average (28% of the gap). That failed our check, as it did no better between like cases than predicting no change. On Si its +1/0 levels were on average 0.31 eV too low (28%), and its 0/−1 levels 0.13 eV too high (12%). On SiC those of a C adatom over a second-layer C, which may not be the measured centre, were 2.01 eV too high (62%). On the hollow site, which was tried afterwards, its +1/0 level was 0.43 eV too low (13%), and its 0/−1 level 0.92 eV too high (28%). Against 46 measured levels of main-group defects in bulk crystals, placed in the middle of such stacks' channels, HSE06 gave a value for 43, and was 0.13 eV off on average (7% of the gap). That missed our marks, but beat predicting no change between like cases. Against 24 measured levels of transition metals placed likewise, HSE06 was 0.18 eV off on average (13% of the gap). That passed our check. Against 9 measured levels in insulators, which are less surely assigned, HSE06 gave a value for 7, and was 0.54 eV off on average (8% of the insulator's calculated gap), mostly too low. That missed our marks, but beat predicting no change between like cases. Against 36 measured valence offsets at insulators, HSE06 was 0.73 eV off on average (36% of their size), mostly too low. That missed our marks, but beat predicting no change between like cases. HSE06's isotropic hyperfine couplings were a median of 22% from 9 measured ones. That missed our marks, but beat predicting no change between like cases."], "members": [{"member": "1.4 Å into the Al₀.₂₅Ga₀.₇₅N from interface 2, the N face, (000-1), of Al₀.₂₅Ga₀.₇₅N under SiO₂ (at Al23, which was bonded to four N)", "note": "In HSE06's charge +4, +3, +1 and 0 a neighbouring N has moved into the vacant site and left its own, which makes another defect. So a level between such a charge and another joins two different defects. In HSE06 these atoms have left their sites in the clean stack, by up to 3.0 Å: in charge +4, +3 and 0, O162; in charge +2, N8 and O171; in charge +1, N5 and O162. The energies and levels of such a charge include that rearrangement. A cell of twice the area moves HSE06's energy of charge +2 by -0.42 eV, so the values aren't converged to better than that.", "HSE06": 15.88, "HISS": 17.38, "r²SCAN": 14.11}, {"member": "3.9 Å into the Al₀.₂₅Ga₀.₇₅N from interface 2, the N face, (000-1), of Al₀.₂₅Ga₀.₇₅N under SiO₂ (at Al56, which was bonded to four N)", "note": "In HSE06's charge +4, +3 and +2 a neighbouring N has moved into the vacant site and left its own, which makes another defect. So a level between such a charge and another joins two different defects. In charge +4 the atoms ended in different forms in HSE06 and r²SCAN, so part of their difference is one of structure. A cell of twice the area moves HSE06's energy of charge +4 by -0.22 eV, so the values aren't converged to better than that.", "HSE06": 15.58, "HISS": 17.07, "r²SCAN": 13.84}, {"member": "5.9 Å into the Al₀.₂₅Ga₀.₇₅N from interface 1, the metal face, (0001), of Al₀.₂₅Ga₀.₇₅N under SiO₂ (at Al81, which was bonded to four N)", "note": "In HSE06's charge +4, +3 and +2 a neighbouring N has moved into the vacant site and left its own, which makes another defect. So a level between such a charge and another joins two different defects. In HSE06 these atoms have left their sites in the clean stack, by up to 3.0 Å: in charge +4, N63. The energies and levels of such a charge include that rearrangement. A cell of twice the area moves HSE06's energy of charge +4 by -0.22 eV, so the values aren't converged to better than that.", "HSE06": 14.71, "HISS": 16.16, "r²SCAN": 13.05}], "agreement": {"margin": 0.05, "all methods": {"on_each_member's_sign": {"agree": 3, "disagree": 0}, "on_each_pair's_order": {"agree": 3, "disagree": 0}}, "HISS against HSE06": {"on_each_member's_sign": {"agree": 3, "disagree": 0}, "on_each_pair's_order": {"agree": 3, "disagree": 0}, "mean_difference": 1.48, "mean_absolute_difference_as_percent_of_the_mean_size": 9.6, "mean_absolute_difference_in_changes_between_members_as_percent_of_their_mean_size": 4.3}, "r²SCAN against HSE06": {"on_each_member's_sign": {"agree": 3, "disagree": 0}, "on_each_pair's_order": {"agree": 3, "disagree": 0}, "mean_difference": -1.72, "mean_absolute_difference_as_percent_of_the_mean_size": 11.2, "mean_absolute_difference_in_changes_between_members_as_percent_of_their_mean_size": 9.4}}}, {"quantity": "the level +3/0, in eV over the valence edge of Al₀.₂₅Ga₀.₇₅N", "methods_and_checks": ["Plane-wave PAW DFT, with waves that fade out about a cutoff of 510 eV and end at 561, the one k-point (¼, ¼, ¼) and 0.01 eV of Gaussian smearing. The meta-GGA r²SCAN and the screened hybrid HSE06 each relaxed all the atoms, at a fixed lattice. Each cell is a periodic stack of 200 to 350 atoms or so, and a charge's images are corrected for in a model of layered dielectrics. Each charge has the lowest form that a search found near that site with the charge kept at the defect. Where a level lies outside the stack's gap, one of its charges is only metastable, and may lie several eV over a form that gives its carrier to the bands. A layer's band edges are calculated apart, in the same functional on a k-mesh, and lined up by the potential at its inner atoms. They are the bulk material's, and lack a thin layer's confinement, though a monolayer's are those of the lone sheet. A crystal's have r²SCAN's shift from spin–orbit coupling, which nothing else has, and a glass's lie in the tails of its bands. Against 10 measured levels of dangling bonds at Si and SiC under SiO₂, HSE06 was 0.58 eV off on average (28% of the gap). That failed our check, as it did no better between like cases than predicting no change. On Si its +1/0 levels were on average 0.31 eV too low (28%), and its 0/−1 levels 0.13 eV too high (12%). On SiC those of a C adatom over a second-layer C, which may not be the measured centre, were 2.01 eV too high (62%). On the hollow site, which was tried afterwards, its +1/0 level was 0.43 eV too low (13%), and its 0/−1 level 0.92 eV too high (28%). Against 46 measured levels of main-group defects in bulk crystals, placed in the middle of such stacks' channels, HSE06 gave a value for 43, and was 0.13 eV off on average (7% of the gap). That missed our marks, but beat predicting no change between like cases. Against 24 measured levels of transition metals placed likewise, HSE06 was 0.18 eV off on average (13% of the gap). That passed our check. Against 9 measured levels in insulators, which are less surely assigned, HSE06 gave a value for 7, and was 0.54 eV off on average (8% of the insulator's calculated gap), mostly too low. That missed our marks, but beat predicting no change between like cases. Against 36 measured valence offsets at insulators, HSE06 was 0.73 eV off on average (36% of their size), mostly too low. That missed our marks, but beat predicting no change between like cases. HSE06's isotropic hyperfine couplings were a median of 22% from 9 measured ones. That missed our marks, but beat predicting no change between like cases."], "members": [{"member": "3.9 Å into the Al₀.₂₅Ga₀.₇₅N from interface 2, the N face, (000-1), of Al₀.₂₅Ga₀.₇₅N under SiO₂ (at Al56, which was bonded to four N)", "note": "In HSE06's charge +4, +3 and +2 a neighbouring N has moved into the vacant site and left its own, which makes another defect. So a level between such a charge and another joins two different defects. In charge +4 the atoms ended in different forms in HSE06 and r²SCAN, so part of their difference is one of structure. A cell of twice the area moves HSE06's energy of charge +4 by -0.22 eV, so the values aren't converged to better than that.", "HSE06": 0.88, "HISS": 1.09, "TASK": 0.17, "r²SCAN": 0.14}, {"member": "5.9 Å into the Al₀.₂₅Ga₀.₇₅N from interface 1, the metal face, (0001), of Al₀.₂₅Ga₀.₇₅N under SiO₂ (at Al81, which was bonded to four N)", "note": "In HSE06's charge +4, +3 and +2 a neighbouring N has moved into the vacant site and left its own, which makes another defect. So a level between such a charge and another joins two different defects. In HSE06 these atoms have left their sites in the clean stack, by up to 3.0 Å: in charge +4, N63. The energies and levels of such a charge include that rearrangement. A cell of twice the area moves HSE06's energy of charge +4 by -0.22 eV, so the values aren't converged to better than that.", "HSE06": 0.81, "HISS": 1.01, "TASK": 0.09, "r²SCAN": 0.11}], "agreement": {"margin": 0.05, "HISS against HSE06": {"on_each_member's_sign": {"agree": 2, "disagree": 0}, "on_each_pair's_order": {"agree": 1, "disagree": 0}, "mean_difference": 0.205, "mean_absolute_difference_as_percent_of_the_mean_size": 24.3, "mean_absolute_difference_in_changes_between_members_as_percent_of_their_mean_size": 14.3}, "TASK against HSE06": {"on_each_member's_sign": {"agree": 2, "disagree": 0}, "on_each_pair's_order": {"agree": 1, "disagree": 0}, "mean_difference": -0.715, "mean_absolute_difference_as_percent_of_the_mean_size": 84.6, "mean_absolute_difference_in_changes_between_members_as_percent_of_their_mean_size": 14.3}, "r²SCAN against HSE06": {"on_each_member's_sign": {"agree": 2, "disagree": 0}, "on_each_pair's_order": {"agree": 0, "disagree": 0, "too_close_to_tell": 1}, "mean_difference": -0.72, "mean_absolute_difference_as_percent_of_the_mean_size": 85.2, "mean_absolute_difference_in_changes_between_members_as_percent_of_their_mean_size": 57.1}}}]}